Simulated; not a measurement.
{"formula": "PbMnO(BO3)", "space_group": "Pnma", "property": "electronic permittivity and Born charges", "method": {"name": "HSE06 perturbation theory, with the ions held, on the structure from r²SCAN+U (U = 1.7 eV on Mn), in its magnetic order", "program": "dft", "known_error": "In our tests of HSE06 on 15 magnetic insulators, beside four in which it gave no value or didn't finish, the electronic permittivity was typically 6% from the measured one, and no crystal's mean error was much over 10%, except in two compounds of Eu, whose values were 20 and 51% too high."}, "notes": ["The indices and the reflectance, at normal incidence, hold well below the gap and above the vibrations, and the polarisability is by Clausius and Mossotti's relation. A single permittivity is a mean over directions, and the single index and the reflectance follow from the mean electronic permittivity. The principal indices are listed lowest first, and the birefringence is their spread.", "Tensors have x along a and y in the plane of a and b, and a Born tensor is that of the atom at its site's listed position, with a row for each direction of the field. An element's sites are numbered in the structure's order.", "The structure's stability wasn't tested in HSE06.", "The values leave out spin–orbit coupling.", "The remaining notes are on the crystal's structure and ground state.", "In our tests on oxides, the gap in r²SCAN with a U missed measured ones by 0.5 eV on average, and was about as often too wide as too narrow.", "r²SCAN+U can choose the wrong magnetic order, or give one to a crystal that really has none."], "caution": "Some of these results are doubtful; see the notes after them.", "values": {"electronic_permittivity": 4.42, "refractive_index": 2.1, "principal_refractive_indices": [1.988, 2.152, 2.166], "birefringence": 0.179, "reflectance_below_the_gap": 0.126, "electronic_polarisability_Å3_per_formula_unit": 11.1, "electronic_permittivity_tensor": [[3.95, 0, 0], [0, 4.69, 0], [0, 0, 4.63]], "born_charges_e": [{"site": "Pb", "mean": 3.11, "tensor": [[3.56, 0, 0.27], [0, 2.6, 0], [0.19, 0, 3.17]]}, {"site": "Mn", "mean": 3.36, "tensor": [[2.64, -0.08, -0.03], [-0.35, 3.89, 0.72], [0.01, 0.32, 3.56]]}, {"site": "B", "mean": 2.33, "tensor": [[1.01, 0, -1.24], [0, 3.5, 0], [-0.91, 0, 2.48]]}, {"site": "O1", "mean": -2.11, "tensor": [[-1.97, 0, 0.78], [0, -1.81, 0], [0.63, 0, -2.57]]}, {"site": "O2", "mean": -2.43, "tensor": [[-2.29, 0, -0.18], [0, -2.7, 0], [-0.48, 0, -2.31]]}, {"site": "O3", "mean": -2.13, "tensor": [[-1.47, -0.35, -0.5], [-0.47, -2.74, -0.13], [-0.42, -0.27, -2.17]]}]}, "structure": {"cell": {"a": 6.81, "b": 5.972, "c": 8.599}, "sites": [["Pb", "4c", 0.0449, 0.25, 0.3523], ["Mn", "4a", 0, 0, 0], ["B", "4c", 0.2937, 0.25, 0.7628], ["O", "4c", 0.2136, 0.25, 0.9072], ["O", "4c", 0.3936, 0.25, 0.3957], ["O", "8d", 0.1631, 0.5484, 0.1889]], "relaxed_in": "r²SCAN+U (U = 1.7 eV on Mn)", "starting_structure": "a measured one from the Crystallography Open Database"}, "ground_state": {"method": "r²SCAN+U", "program": "dft", "energy_above_hull_meV_per_atom": 0, "magnetic_order": "ferromagnetic"}, "notes_on_the_results": {"notes": ["Where the gap without exact exchange is narrow or closed, as it is here, HSE06's electronic permittivity can be far off. In our test on PbS, as HSE06 relaxed it, it was 24% too low.", "The remaining notes are on the crystal's structure and ground state.", "The gap depends on the magnetic order: on the k-points of the final runs in r²SCAN+U, an order with opposed spins at +3.9 meV per Mn has a gap about 0.4 eV wider than the given order's."]}, "run_times": {"this_property": ["HSE06 single point (28 atoms, 24 k-points, spin-polarised): 6.1 min on 16 vCPUs (Intel Xeon).", "HSE06 DFPT permittivity and Born charges with their ground state (28 atoms, 24 k-points, further k-points of its own for the field's response, spin-polarised): 13 min on 32 vCPUs (Intel Xeon).", "Together these used 8.4 vCPU-hours."]}}